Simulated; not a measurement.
{"formula": "LaRhGe", "space_group": "P2_1/c", "property": "plasma frequency and Fermi velocity", "method": {"name": "r²SCAN", "program": "The DFT code and BoltzTraP2 26.3.1", "known_error": "In our tests on 28 metals, its plasma frequencies missed the measured ones by 13% in the median and were mostly too high, most of all in the magnets Fe and FeSn, at 1.7 and 2.6 times the measured."}, "notes": ["BoltzTraP2 interpolated the bands from 1636 irreducible k-points. The sums over the Fermi surface are at 300 K, without spin–orbit coupling. The plasma frequency is Drude's, unscreened. All electrons are taken to have one mean free path λ, which isn't calculated. Correlations that make electrons heavier are left out.", "The remaining notes are on the crystal's structure and ground state.", "The crystal lies 116 meV per atom above another structure of this formula, one from Alexandria in space group P2_1/c too but with its atoms arranged differently."], "structure": {"cell": {"a": 6.003, "b": 6.588, "c": 7.416, "beta": 115.72}, "sites": [["La", "4e", 0.2078, 0.1492, 0.3731], ["Rh", "4e", 0.2541, 0.6068, 0.5786], ["Ge", "4e", 0.355, 0.5944, 0.2867]], "relaxed_in": "r²SCAN", "starting_structure": "a calculated one from the Alexandria database"}, "values": {"plasma_frequency_eV": 2.68, "rms_fermi_velocity_1e5_m_per_s": 2.83, "resistivity_times_mean_free_path_1e-16_ohm_m2": 21.2, "lowest_plasma_frequency_eV": 2.23, "highest_plasma_frequency_eV": 3.14, "resistivity_times_mean_free_path_along_best_axis_1e-16_ohm_m2": 15.3, "resistivity_times_mean_free_path_along_worst_axis_1e-16_ohm_m2": 27.9}, "ground_state": {"method": "r²SCAN", "program": "dft", "energy_above_hull_meV_per_atom": 116, "magnetic_order": "none"}, "notes_on_the_results": {"notes": ["The plasma frequency is 3.14 eV at 4° from the normal to the ab plane, 2.60 along b and 2.23 at 4° from a, with a root mean square of 2.68. On their own k-mesh, these sums have 0.76 states per eV and atom at the Fermi level.", "The resistivity times λ is 15.3 × 10⁻¹⁶ Ω m² at 7° from the normal to the ab plane, 24.8 along b and 27.9 at 7° from a, with a harmonic mean of 21.2."]}, "run_times": {"this_property": ["r²SCAN single point with band energies, 8 runs (12 atoms, 162 k-points): from 14 s (bands at 90 k-points) to 41 s (bands at 320 k-points) on 16 vCPUs (AMD EPYC), summing to 4.0 min.", "BoltzTraP2, band interpolation and Boltzmann transport, 4 runs (12 atoms): from 4 s (7 bands, 90 irreducible k-points) to 18 s (8 bands, 1,636 irreducible k-points) on 4 vCPUs (AMD EPYC), summing to 30 s.", "Together these used 66 vCPU-minutes."]}}